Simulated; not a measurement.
{"series": "On surfaces of ZrF₄, SiBr₄ hands one Br to a metal atom, and leaves with one of the surface's halogen atoms", "what_changes": "the face or the site", "about": "These values are gathered from the members' own records, and the series may have further members that aren't given here. A pair of members is compared in the methods that have both. The methods disagree on it if two put it in opposite orders, each by more than any stated margin, and it's otherwise too close to tell if one is within that margin. Signs are counted likewise. A percentage is null where the mean size is within the margin. Agreement between methods doesn't show that they're right.", "quantities": [{"quantity": "the barrier from the lowest earlier minimum on the surface to the saddle, in eV", "methods_and_checks": ["A model of a step in thermal atomic layer etching. Materials and reagents are varied systematically, so this pair needn't be a known or workable etch. A star marks what is bound to the surface. Each gas is the one written molecule, though some would condense or form dimers, as those of Al and Ga do strongly. Plane-wave PAW DFT on slabs in the DFT code, with no zero-point terms. A learned potential proposed the structures, r²SCAN+rVV10 converged them, and any other method is a single point on those. This sort missed our check against the temperatures at which chlorosilanes begin to exchange Cl for F on fluoride powders, which tests only an order. Over 14 cases, the path's highest point over the free reagent in r²SCAN+rVV10 put 16 of 22 like pairs (73%) in the measured order, where the mark was 75% and chance gives 50%. No other reagent or sort of surface was tested. Si(CH₃)₄, which doesn't react, lay above SiCl₄ on 5 of the 5 fluorides that have both values, where the mark was 5 of 6. No single step's measured barrier was found. RPBE has no dispersion term, so can put a state that dispersion binds, as it does a large adsorbed molecule, far too high. The methods' agreement is therefore also counted without it. A search with twice the effort and another seed led DFT to a highest saddle or a product over 0.1 eV lower in 8 of 28 repeated cases (by up to 1.19 eV), and to another sort of outcome in 3. On bare oxides alone, it found a lower one in 4 of 7. "], "members": [{"member": "β-ZrF₄(-111)", "note": "F* + SiBr₄ → Br* + SiFBr₃. Si goes to a terminal F of the same Zr atom.", "r²SCAN+rVV10": 0.87, "HSE06-D3(BJ)": 1.01, "rev-vdW-DF2": 0.93, "RPBE": 1.0, "ωB97M-V": 0.96}, {"member": "β-ZrF₄(100)", "note": "F* + SiBr₄ → Br* + SiFBr₃. Si goes to a terminal F that isn't bonded to that Zr atom. Its own record lists a doubt.", "r²SCAN+rVV10": 0.77, "HSE06-D3(BJ)": 0.84, "rev-vdW-DF2": 0.85, "RPBE": 1.17, "ωB97M-V": 0.81}], "agreement": {"margin": 0.03, "all methods but RPBE": {"on_each_member's_sign": {"agree": 2, "disagree": 0}, "on_each_pair's_order": {"agree": 1, "disagree": 0}}, "all methods": {"on_each_member's_sign": {"agree": 2, "disagree": 0}, "on_each_pair's_order": {"agree": 0, "disagree": 1}}, "HSE06-D3(BJ) against r²SCAN+rVV10": {"on_each_member's_sign": {"agree": 2, "disagree": 0}, "on_each_pair's_order": {"agree": 1, "disagree": 0}, "mean_difference": 0.105, "mean_absolute_difference_as_percent_of_the_mean_size": 12.8, "mean_absolute_difference_in_changes_between_members_as_percent_of_their_mean_size": 70.0}, "rev-vdW-DF2 against r²SCAN+rVV10": {"on_each_member's_sign": {"agree": 2, "disagree": 0}, "on_each_pair's_order": {"agree": 1, "disagree": 0}, "mean_difference": 0.07, "mean_absolute_difference_as_percent_of_the_mean_size": 8.5, "mean_absolute_difference_in_changes_between_members_as_percent_of_their_mean_size": 20.0}, "ωB97M-V against r²SCAN+rVV10": {"on_each_member's_sign": {"agree": 2, "disagree": 0}, "on_each_pair's_order": {"agree": 1, "disagree": 0}, "mean_difference": 0.065, "mean_absolute_difference_as_percent_of_the_mean_size": 7.9, "mean_absolute_difference_in_changes_between_members_as_percent_of_their_mean_size": 50.0}, "RPBE against r²SCAN+rVV10": {"on_each_member's_sign": {"agree": 2, "disagree": 0}, "on_each_pair's_order": {"agree": 0, "disagree": 1}, "mean_difference": 0.265, "mean_absolute_difference_as_percent_of_the_mean_size": 32.3, "mean_absolute_difference_in_changes_between_members_as_percent_of_their_mean_size": 270.0}}}, {"quantity": "the largest rise on the whole way from the reactants to the products, any desorption included, in eV", "methods_and_checks": ["A model of a step in thermal atomic layer etching. Materials and reagents are varied systematically, so this pair needn't be a known or workable etch. A star marks what is bound to the surface. Each gas is the one written molecule, though some would condense or form dimers, as those of Al and Ga do strongly. Plane-wave PAW DFT on slabs in the DFT code, with no zero-point terms. A learned potential proposed the structures, r²SCAN+rVV10 converged them, and any other method is a single point on those. This sort missed our check against the temperatures at which chlorosilanes begin to exchange Cl for F on fluoride powders, which tests only an order. Over 14 cases, the path's highest point over the free reagent in r²SCAN+rVV10 put 16 of 22 like pairs (73%) in the measured order, where the mark was 75% and chance gives 50%. No other reagent or sort of surface was tested. Si(CH₃)₄, which doesn't react, lay above SiCl₄ on 5 of the 5 fluorides that have both values, where the mark was 5 of 6. No single step's measured barrier was found. RPBE has no dispersion term, so can put a state that dispersion binds, as it does a large adsorbed molecule, far too high. The methods' agreement is therefore also counted without it. A search with twice the effort and another seed led DFT to a highest saddle or a product over 0.1 eV lower in 8 of 28 repeated cases (by up to 1.19 eV), and to another sort of outcome in 3. On bare oxides alone, it found a lower one in 4 of 7. "], "members": [{"member": "β-ZrF₄(-111)", "note": "F* + SiBr₄ → Br* + SiFBr₃. Si goes to a terminal F of the same Zr atom.", "r²SCAN+rVV10": 0.87, "HSE06-D3(BJ)": 1.01, "rev-vdW-DF2": 0.93, "RPBE": 1.4, "ωB97M-V": 0.96}, {"member": "β-ZrF₄(100)", "note": "F* + SiBr₄ → Br* + SiFBr₃. Si goes to a terminal F that isn't bonded to that Zr atom. Its own record lists a doubt.", "r²SCAN+rVV10": 0.77, "HSE06-D3(BJ)": 0.84, "rev-vdW-DF2": 0.85, "RPBE": 1.88, "ωB97M-V": 0.81}], "agreement": {"margin": 0.03, "all methods but RPBE": {"on_each_member's_sign": {"agree": 2, "disagree": 0}, "on_each_pair's_order": {"agree": 1, "disagree": 0}}, "all methods": {"on_each_member's_sign": {"agree": 2, "disagree": 0}, "on_each_pair's_order": {"agree": 0, "disagree": 1}}, "HSE06-D3(BJ) against r²SCAN+rVV10": {"on_each_member's_sign": {"agree": 2, "disagree": 0}, "on_each_pair's_order": {"agree": 1, "disagree": 0}, "mean_difference": 0.105, "mean_absolute_difference_as_percent_of_the_mean_size": 12.8, "mean_absolute_difference_in_changes_between_members_as_percent_of_their_mean_size": 70.0}, "rev-vdW-DF2 against r²SCAN+rVV10": {"on_each_member's_sign": {"agree": 2, "disagree": 0}, "on_each_pair's_order": {"agree": 1, "disagree": 0}, "mean_difference": 0.07, "mean_absolute_difference_as_percent_of_the_mean_size": 8.5, "mean_absolute_difference_in_changes_between_members_as_percent_of_their_mean_size": 20.0}, "ωB97M-V against r²SCAN+rVV10": {"on_each_member's_sign": {"agree": 2, "disagree": 0}, "on_each_pair's_order": {"agree": 1, "disagree": 0}, "mean_difference": 0.065, "mean_absolute_difference_as_percent_of_the_mean_size": 7.9, "mean_absolute_difference_in_changes_between_members_as_percent_of_their_mean_size": 50.0}, "RPBE against r²SCAN+rVV10": {"on_each_member's_sign": {"agree": 2, "disagree": 0}, "on_each_pair's_order": {"agree": 0, "disagree": 1}, "mean_difference": 0.82, "mean_absolute_difference_as_percent_of_the_mean_size": 100.0, "mean_absolute_difference_in_changes_between_members_as_percent_of_their_mean_size": 580.0}}}, {"quantity": "the saddle's energy from the gas, in eV", "methods_and_checks": ["A model of a step in thermal atomic layer etching. Materials and reagents are varied systematically, so this pair needn't be a known or workable etch. A star marks what is bound to the surface. Each gas is the one written molecule, though some would condense or form dimers, as those of Al and Ga do strongly. Plane-wave PAW DFT on slabs in the DFT code, with no zero-point terms. A learned potential proposed the structures, r²SCAN+rVV10 converged them, and any other method is a single point on those. This sort missed our check against the temperatures at which chlorosilanes begin to exchange Cl for F on fluoride powders, which tests only an order. Over 14 cases, the path's highest point over the free reagent in r²SCAN+rVV10 put 16 of 22 like pairs (73%) in the measured order, where the mark was 75% and chance gives 50%. No other reagent or sort of surface was tested. Si(CH₃)₄, which doesn't react, lay above SiCl₄ on 5 of the 5 fluorides that have both values, where the mark was 5 of 6. No single step's measured barrier was found. RPBE has no dispersion term, so can put a state that dispersion binds, as it does a large adsorbed molecule, far too high. The methods' agreement is therefore also counted without it. A search with twice the effort and another seed led DFT to a highest saddle or a product over 0.1 eV lower in 8 of 28 repeated cases (by up to 1.19 eV), and to another sort of outcome in 3. On bare oxides alone, it found a lower one in 4 of 7. "], "members": [{"member": "β-ZrF₄(-111)", "note": "F* + SiBr₄ → Br* + SiFBr₃. Si goes to a terminal F of the same Zr atom.", "r²SCAN+rVV10": 0.36, "HSE06-D3(BJ)": 0.36, "rev-vdW-DF2": 0.54, "RPBE": 1.4, "ωB97M-V": 0.42}, {"member": "β-ZrF₄(100)", "note": "F* + SiBr₄ → Br* + SiFBr₃. Si goes to a terminal F that isn't bonded to that Zr atom. Its own record lists a doubt.", "r²SCAN+rVV10": 0.2, "HSE06-D3(BJ)": 0.22, "rev-vdW-DF2": 0.5, "RPBE": 1.88, "ωB97M-V": 0.21}], "agreement": {"margin": 0.03, "all methods but RPBE": {"on_each_member's_sign": {"agree": 2, "disagree": 0}, "on_each_pair's_order": {"agree": 1, "disagree": 0}}, "all methods": {"on_each_member's_sign": {"agree": 2, "disagree": 0}, "on_each_pair's_order": {"agree": 0, "disagree": 1}}, "HSE06-D3(BJ) against r²SCAN+rVV10": {"on_each_member's_sign": {"agree": 2, "disagree": 0}, "on_each_pair's_order": {"agree": 1, "disagree": 0}, "mean_difference": 0.01, "mean_absolute_difference_as_percent_of_the_mean_size": 3.6, "mean_absolute_difference_in_changes_between_members_as_percent_of_their_mean_size": 12.5}, "rev-vdW-DF2 against r²SCAN+rVV10": {"on_each_member's_sign": {"agree": 2, "disagree": 0}, "on_each_pair's_order": {"agree": 1, "disagree": 0}, "mean_difference": 0.24, "mean_absolute_difference_as_percent_of_the_mean_size": 85.7, "mean_absolute_difference_in_changes_between_members_as_percent_of_their_mean_size": 75.0}, "ωB97M-V against r²SCAN+rVV10": {"on_each_member's_sign": {"agree": 2, "disagree": 0}, "on_each_pair's_order": {"agree": 1, "disagree": 0}, "mean_difference": 0.035, "mean_absolute_difference_as_percent_of_the_mean_size": 12.5, "mean_absolute_difference_in_changes_between_members_as_percent_of_their_mean_size": 31.3}, "RPBE against r²SCAN+rVV10": {"on_each_member's_sign": {"agree": 2, "disagree": 0}, "on_each_pair's_order": {"agree": 0, "disagree": 1}, "mean_difference": 1.36, "mean_absolute_difference_as_percent_of_the_mean_size": 485.7, "mean_absolute_difference_in_changes_between_members_as_percent_of_their_mean_size": 400.0}}}, {"quantity": "the adsorption energy, in eV", "methods_and_checks": ["A model of a step in thermal atomic layer etching. Materials and reagents are varied systematically, so this pair needn't be a known or workable etch. A star marks what is bound to the surface. Each gas is the one written molecule, though some would condense or form dimers, as those of Al and Ga do strongly. Plane-wave PAW DFT on slabs in the DFT code, with no zero-point terms. A learned potential proposed the structures, r²SCAN+rVV10 converged them, and any other method is a single point on those. This sort missed our check against the temperatures at which chlorosilanes begin to exchange Cl for F on fluoride powders, which tests only an order. Over 14 cases, the path's highest point over the free reagent in r²SCAN+rVV10 put 16 of 22 like pairs (73%) in the measured order, where the mark was 75% and chance gives 50%. No other reagent or sort of surface was tested. Si(CH₃)₄, which doesn't react, lay above SiCl₄ on 5 of the 5 fluorides that have both values, where the mark was 5 of 6. No single step's measured barrier was found. RPBE has no dispersion term, so can put a state that dispersion binds, as it does a large adsorbed molecule, far too high. The methods' agreement is therefore also counted without it. A search with twice the effort and another seed led DFT to a highest saddle or a product over 0.1 eV lower in 8 of 28 repeated cases (by up to 1.19 eV), and to another sort of outcome in 3. On bare oxides alone, it found a lower one in 4 of 7. "], "members": [{"member": "β-ZrF₄(-111)", "note": "F* + SiBr₄ → Br* + SiFBr₃.", "r²SCAN+rVV10": -0.51, "HSE06-D3(BJ)": -0.65, "rev-vdW-DF2": -0.4, "RPBE": 0.4, "ωB97M-V": -0.54}, {"member": "β-ZrF₄(100)", "note": "F* + SiBr₄ → Br* + SiFBr₃. Its own record lists a doubt.", "r²SCAN+rVV10": -0.58, "HSE06-D3(BJ)": -0.61, "rev-vdW-DF2": -0.35, "RPBE": 0.7, "ωB97M-V": -0.59}], "agreement": {"margin": 0.03, "all methods but RPBE": {"on_each_member's_sign": {"agree": 2, "disagree": 0}, "on_each_pair's_order": {"agree": 0, "disagree": 1}}, "all methods": {"on_each_member's_sign": {"agree": 0, "disagree": 2}, "on_each_pair's_order": {"agree": 0, "disagree": 1}}, "HSE06-D3(BJ) against r²SCAN+rVV10": {"on_each_member's_sign": {"agree": 2, "disagree": 0}, "on_each_pair's_order": {"agree": 0, "disagree": 1}, "mean_difference": -0.085, "mean_absolute_difference_as_percent_of_the_mean_size": 15.6, "mean_absolute_difference_in_changes_between_members_as_percent_of_their_mean_size": 157.1}, "rev-vdW-DF2 against r²SCAN+rVV10": {"on_each_member's_sign": {"agree": 2, "disagree": 0}, "on_each_pair's_order": {"agree": 0, "disagree": 1}, "mean_difference": 0.17, "mean_absolute_difference_as_percent_of_the_mean_size": 31.2, "mean_absolute_difference_in_changes_between_members_as_percent_of_their_mean_size": 171.4}, "ωB97M-V against r²SCAN+rVV10": {"on_each_member's_sign": {"agree": 2, "disagree": 0}, "on_each_pair's_order": {"agree": 1, "disagree": 0}, "mean_difference": -0.02, "mean_absolute_difference_as_percent_of_the_mean_size": 3.7, "mean_absolute_difference_in_changes_between_members_as_percent_of_their_mean_size": 28.6}, "RPBE against r²SCAN+rVV10": {"on_each_member's_sign": {"agree": 0, "disagree": 2}, "on_each_pair's_order": {"agree": 0, "disagree": 1}, "mean_difference": 1.09, "mean_absolute_difference_as_percent_of_the_mean_size": 200.9, "mean_absolute_difference_in_changes_between_members_as_percent_of_their_mean_size": 528.6}}}, {"quantity": "the reaction energy, in eV", "methods_and_checks": ["A model of a step in thermal atomic layer etching. Materials and reagents are varied systematically, so this pair needn't be a known or workable etch. A star marks what is bound to the surface. Each gas is the one written molecule, though some would condense or form dimers, as those of Al and Ga do strongly. Plane-wave PAW DFT on slabs in the DFT code, with no zero-point terms. A learned potential proposed the structures, r²SCAN+rVV10 converged them, and any other method is a single point on those. This sort missed our check against the temperatures at which chlorosilanes begin to exchange Cl for F on fluoride powders, which tests only an order. Over 14 cases, the path's highest point over the free reagent in r²SCAN+rVV10 put 16 of 22 like pairs (73%) in the measured order, where the mark was 75% and chance gives 50%. No other reagent or sort of surface was tested. Si(CH₃)₄, which doesn't react, lay above SiCl₄ on 5 of the 5 fluorides that have both values, where the mark was 5 of 6. No single step's measured barrier was found. RPBE has no dispersion term, so can put a state that dispersion binds, as it does a large adsorbed molecule, far too high. The methods' agreement is therefore also counted without it. A search with twice the effort and another seed led DFT to a highest saddle or a product over 0.1 eV lower in 8 of 28 repeated cases (by up to 1.19 eV), and to another sort of outcome in 3. On bare oxides alone, it found a lower one in 4 of 7. "], "members": [{"member": "β-ZrF₄(-111)", "note": "F* + SiBr₄ → Br* + SiFBr₃.", "r²SCAN+rVV10": -0.28, "HSE06-D3(BJ)": -0.24, "rev-vdW-DF2": -0.18, "RPBE": -0.08, "ωB97M-V": -0.23}, {"member": "β-ZrF₄(100)", "note": "F* + SiBr₄ → Br* + SiFBr₃. The surface after is in the lowest form that was found with the ligand on that atom, and not the path's own. Its own record lists a doubt.", "r²SCAN+rVV10": -0.31, "rev-vdW-DF2": -0.2, "RPBE": -0.04, "HSE06-D3(BJ)": -0.27, "ωB97M-V": -0.26}], "agreement": {"margin": 0.03, "all methods but RPBE": {"on_each_member's_sign": {"agree": 2, "disagree": 0}, "on_each_pair's_order": {"agree": 0, "disagree": 0, "too_close_to_tell": 1}}, "all methods": {"on_each_member's_sign": {"agree": 2, "disagree": 0}, "on_each_pair's_order": {"agree": 0, "disagree": 0, "too_close_to_tell": 1}}, "HSE06-D3(BJ) against r²SCAN+rVV10": {"on_each_member's_sign": {"agree": 2, "disagree": 0}, "on_each_pair's_order": {"agree": 0, "disagree": 0, "too_close_to_tell": 1}, "mean_difference": 0.04, "mean_absolute_difference_as_percent_of_the_mean_size": 13.6, "mean_absolute_difference_in_changes_between_members_as_percent_of_their_mean_size": null}, "rev-vdW-DF2 against r²SCAN+rVV10": {"on_each_member's_sign": {"agree": 2, "disagree": 0}, "on_each_pair's_order": {"agree": 0, "disagree": 0, "too_close_to_tell": 1}, "mean_difference": 0.105, "mean_absolute_difference_as_percent_of_the_mean_size": 35.6, "mean_absolute_difference_in_changes_between_members_as_percent_of_their_mean_size": null}, "ωB97M-V against r²SCAN+rVV10": {"on_each_member's_sign": {"agree": 2, "disagree": 0}, "on_each_pair's_order": {"agree": 0, "disagree": 0, "too_close_to_tell": 1}, "mean_difference": 0.05, "mean_absolute_difference_as_percent_of_the_mean_size": 16.9, "mean_absolute_difference_in_changes_between_members_as_percent_of_their_mean_size": null}, "RPBE against r²SCAN+rVV10": {"on_each_member's_sign": {"agree": 2, "disagree": 0}, "on_each_pair's_order": {"agree": 0, "disagree": 0, "too_close_to_tell": 1}, "mean_difference": 0.235, "mean_absolute_difference_as_percent_of_the_mean_size": 79.7, "mean_absolute_difference_in_changes_between_members_as_percent_of_their_mean_size": null}}}]}